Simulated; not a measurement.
{"formula": "Pd2Ag2Au7", "space_group": "Immm", "property": "optical response and colour of a metal", "method": {"name": "r²SCAN", "program": "dft", "known_error": "In our tests on 21 metals, its reflectance near 633 nm missed the measured one by 4 percentage points in the median, but by 19 to 28 in copper, TiN and AuAl₂, and in an earlier test by 38 in VN."}, "notes": ["The spectrum is that of independent particles, without local fields or spin–orbit coupling. The free electrons' damping isn't calculated, but taken as 0.1 eV. The transitions between bands are smeared by 0.1 eV, and their lifetimes, which would smooth peaks and dips, are left out.", "A reflectance is a flat surface's at normal incidence, and the colour is that of its mirror reflection in daylight. They and ε are means over polarisations. The film is free-standing and has that mean ε, and the sunlight is AM1.5G. The sphere is far smaller than the wavelength, and a value for a range is a mean over photon energy.", "r²SCAN puts the filled d bands of Au too high, so any transitions from them begin too low, in a true metal by some tenths of an eV.", "The lowest plasmon is taken as the first energy at which ε₁ rises through zero with an ε₂ under 2, or under 5 if that zero is sharp."], "values": {"unscreened_plasma_energy_of_free_electrons_eV": 5.58, "least_unscreened_plasma_energy_over_polarisations_eV": 5.11, "polarisation_of_plasmon_and_onset": "along a", "lowest_plasmon_eV": null, "interband_onset_eV": null, "reflectance_percent": {"450 nm": 53, "550 nm": 59, "633 nm": 61, "650 nm": 61}, "permittivity_at_633_nm": {"ε1": -7.0, "ε2": 17}, "interband_ε2": {"0.5 eV": 95, "0.75 eV": 40, "1 eV": 19, "1.25 eV": 16, "1.5 eV": 18, "2 eV": 16, "3 eV": 9.3, "5 eV": 4.9}, "plasmonic_quality_−ε1/ε2_at_633_nm": 0.42, "colour_CIELAB": {"L*": 81, "a*": -1, "b*": 6, "C*": 6}, "sunlight_absorbed_by_an_opaque_piece_percent": 34, "daylight_through_a_10_nm_film_percent": 29, "width_of_hyperbolic_range_eV": 0.0, "absorption_of_a_small_sphere_in_water_um2_per_um3": {"400 to 700 nm": 22, "700 to 1350 nm": 5.7}, "mean_interband_ε2_from_800_to_2500_nm": 32}, "structure": {"cell": {"a": 3.985, "b": 8.296, "c": 11.886}, "sites": [["Pd", "4g", 0, 0.2406, 0], ["Ag", "4i", 0, 0, 0.1732], ["Au", "2b", 0, 0.5, 0.5], ["Au", "4j", 0.5, 0, 0.3579], ["Au", "8l", 0, 0.2461, 0.3365]], "relaxed_in": "r²SCAN", "starting_structure": "a calculated one from the Alexandria database"}, "ground_state": {"method": "r²SCAN", "program": "dft", "energy_above_hull_meV_per_atom": 77, "magnetic_order": "none"}, "notes_on_the_results": {"notes": ["The free electrons' plasma energy is 5.58 eV (5.9 along a, 5.7 along b and 5.1 along c). The plasmon is given for light polarised along a, where the crystal conducts best. That polarisation's ε₁ first rises through zero at 6.48 eV, but with an ε₂ of 3.6 that is too damped to count as a plasmon. With such a loss a zero counts only if its width is under a fifth of its energy, and this one's width is more than that energy. That polarisation has no plasmon up to 24 eV.", "For light polarised along a, the ε₂ of the transitions between bands is already over 1 at 0.3 eV, the lowest energy that is looked at, so no onset is given.", "At 633 nm, depending on the polarisation, it reflects 61% along a, 63% along b and 58% along c, a contrast of 5 points.", "The absorption of a small sphere of it in water has no strong, clear peak between 0.5 and 5 eV, but rises to 86 μm² per μm³ by 5 eV. The sphere's plasmon needs ε₁ near −3.5 and a small ε₂.", "From 6.16 eV to 6.34 eV, ε₁ is negative for one polarisation and positive for another, and that is the widest of several such stretches. But to count as hyperbolic it has to be larger in size than ε₂ in both, and no such range is 0.05 eV wide. Within that stretch it comes nearest at 6.24 eV, where ε is −0.12 + 3.9i along a, −0.06 + 3.8i along b and 0.03 + 3.8i along c."]}, "run_times": {"this_property": ["r²SCAN single point with independent-particle optics (11 atoms, 324 k-points, 162-point k-mesh for the optics, 174 bands, k·p interpolation between the k-points): 4.2 min on 4 vCPUs (Intel Xeon)."]}}